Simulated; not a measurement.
{"formula": "Y3Co2Pt", "space_group": "P4/mmm", "property": "magnetocrystalline anisotropy and orbital moments", "method": {"name": "r²SCAN with spin–orbit coupling, in the projected form, by second variation, summed by tetrahedra", "program": "dft", "known_error": "On 20 ferromagnetic metals in our tests, given their measured structures and orders, it had the measured easy direction for 16 and the anisotropy constant within a factor of two for 10, but another order can reverse its sign. r²SCAN has no unique form for spins that can tilt. On 60 random magnets with small cells, in the DFT code but with smearing, older PAW data and coarser k-meshes, the spin–orbit part in its multicollinear form, which we trust less, differed from the projected form's by a median of 21%, and had the other sign for 6. In the projected form, second variation came within 10% of self-consistent runs for 56 of the 58 of those that had both."}, "notes": ["The anisotropy is for 0 K, and includes the dipolar energy. We haven't tested the orbital moments against measurements.", "An element's sites are numbered as they come in the structure.", "The remaining notes are on the crystal's structure and ground state.", "r²SCAN puts the magnetic metals Cr, Fe and Co too low in energy beside many of their compounds, so one that has been made can seem unstable, most of all where that element is among its competing phases.", "r²SCAN can give a metal moments that are too large, or that the real one lacks, and can choose the wrong order."], "caution": "Some of these results are doubtful; see the notes after them.", "structure": {"cell": {"a": 3.436, "c": 10.193}, "sites": [["Y", "1a", 0, 0, 0], ["Y", "2g", 0, 0, 0.3289], ["Pt", "1d", 0.5, 0.5, 0.5], ["Co", "2h", 0.5, 0.5, 0.1686]], "relaxed_in": "r²SCAN", "starting_structure": "a guess, made by putting other elements into a known structure and scaling its cell"}, "values": {"anisotropy_constant_MJ_per_m3": 0.065, "anisotropy_energy_meV_per_magnetic_atom": 0.024, "easy_axis": "c", "direction_is_clear_of_the_k_point_error": false, "spin_magnetisation_T": 0.11, "orbital_moments_μB": {"spins along c": {"Y1": -0.013, "Y2": -0.009, "Pt": -0.007, "Co": 0.054}, "spins along [110]": {"Y1": -0.01, "Y2": -0.008, "Pt": 0.017, "Co": 0.058}}}, "ground_state": {"method": "r²SCAN", "program": "dft", "energy_above_hull_meV_per_atom": 56, "magnetic_order": "ferromagnetic"}, "notes_on_the_results": {"notes": ["Spin–orbit coupling is added to the collinear state by second variation. In r²SCAN the spin moments within atomic spheres are Y1 −0.30, Y2 −0.18, Co 1.46 μB. The magnetic atoms are taken to be those of Co.", "The easy axis comes out as c. Spins at right angles to it, along [110], cost 0.0245 meV per magnetic atom more, so K = 0.065 MJ/m³, to within about 0.105 from the k-points and how they are summed. K is too near its error, so which direction is easier isn't settled.", "In meV per magnetic atom, the energy along [110] less that along c is made of +0.013 from spin–orbit coupling in second variation with smearing, +0.013 from removing the smearing and −0.002 from the dipolar fields between the atoms (without a sample's shape). Half the change in each element's spin–orbit energy is Y +0.027, Pt +0.026, Co −0.033. That splits what two elements cause together equally between them, and would add up to the first part if second order were exact. The shares leave out what removing the smearing adds, so they are at best a rough guide to which element causes the anisotropy.", "Orbital moments are means over a site's atoms, projected on orthogonalised (Löwdin) atomic orbitals, in second variation, and positive where parallel to the atom's spin.", "The anisotropy field 2|K|/M would be 1.46 T and the hardness 2.56, but no field, magnetic hardness or energy product is given as a value, since K's sign isn't settled.", "The elements' parts nearly cancel, so second variation may be far off a self-consistent result.", "The dipolar part is summed over the spin density of the run without spin–orbit coupling. It leaves out each atom's field on itself, taking an atom to be all the points that lie nearest to it. With touching spheres as the atoms, it would be −0.0008 meV per magnetic atom, in place of −0.0015.", "In its projected form, r²SCAN sees the spin density only along the direction that is being tested, so a tilt of the spins away from that direction has no exchange field.", "By the DFT code's own check, second variation's spin–orbit part may be off even in sign, through terms of higher order in the coupling or too coarse a k-mesh.", "The finest k-mesh has 11,664 points. The directions' energies are summed on it by tetrahedra, which have no smearing but converge more slowly with the k-mesh. The density, the spin and orbital moments and the elements' shares have a Gaussian smearing of 0.1 eV. The PAW data and the cutoff, of 627 eV, are the defaults of the DFT code."]}, "run_times": {"this_property": ["r²SCAN single point (6 atoms, 432 k-points, spin-polarised): 18 s on 4 vCPUs (Intel Xeon).", "NumPy and SciPy, dipolar sum over the spin density: 3 s on 4 vCPUs (Intel Xeon).", "r²SCAN single point with force-theorem magnetic anisotropy, continued from the converged state, 2 runs (6 atoms, 432 k-points, spin-polarised): 2.1 min (3,456-point k-mesh for the non-self-consistent bands) and 5.5 min (11,664-point k-mesh for the non-self-consistent bands) on 4 vCPUs (Intel Xeon).", "Together these used 32 vCPU-minutes."]}}